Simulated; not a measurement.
{"formula": "K2NaAlP2", "space_group": "Ibam", "property": "Seebeck coefficient against doping and temperature", "of": {"carriers": "electrons"}, "method": {"name": "Boltzmann equation at a constant relaxation time, on HSE06's bands with spin–orbit coupling, as our own script fitted them to its levels and r²SCAN's", "program": "The DFT code and BoltzTraP2 26.3.1", "known_error": "In our only tests with gaps over 1 eV in r²SCAN, on three oxides and TiCoSb, whose gaps reach 2.2 eV, it fell short of all 14 measured coefficients, typically by a third."}, "notes": ["BoltzTraP2 interpolated the bands from 181 k-points that symmetry leaves distinct, and misses further points near the edges by about 2 meV.", "Each mass is that of one parabolic band with as many electrons and the same conductivity or Seebeck coefficient.", "The values without an axis are for grains of all orientations side by side.", "While one sign of carrier conducts, the coefficient depends on how the relaxation time changes with energy, and not on its length. The second set of values has scattering in proportion to the density of states, which in doped crystals missed measurements by more, nearly always falling short, and sometimes had the wrong sign.", "Doping only moves the Fermi level in the static crystal's bands, which is crude at 10²¹ per cm³. Phonon drag and polarons are left out, and whether the crystal can be so doped or so heated isn't calculated.", "The remaining notes are on the crystal's structure and ground state.", "The gap in r²SCAN+rVV10 is typically 20 to 30% too narrow, by our tests."], "values": {"net_doping_per_cm3": [1e+18, 1e+19, 1e+20, 1e+21], "seebeck_coefficient_microvolt_per_K": {"300 K": [-360, -200, -104, -36], "600 K": [-529, -339, -179, -65], "900 K": [-614, -418, -236, -93]}, "seebeck_coefficient_with_scattering_by_density_of_states_microvolt_per_K": {"300 K": [-255, -78, -32, 35], "600 K": [-384, -195, -71, 14], "900 K": [-474, -280, -118, -7]}, "seebeck_coefficient_by_axis_microvolt_per_K": {"a": {"300 K": [-356, -195, -100, -29], "600 K": [-521, -330, -171, -55], "900 K": [-602, -406, -224, -82]}, "b": {"300 K": [-356, -195, -101, -26], "600 K": [-523, -333, -175, -50], "900 K": [-605, -409, -227, -75]}, "c": {"300 K": [-368, -210, -109, -46], "600 K": [-542, -351, -189, -82], "900 K": [-629, -433, -251, -111]}}, "conductivity_over_relaxation_time_1e18_per_ohm_m_s": {"300 K": [0.1, 0.92, 6.8, 50], "600 K": [0.074, 0.72, 6.4, 44], "900 K": [0.061, 0.6, 5.6, 39]}, "conductivity_over_relaxation_time_by_axis_1e18_per_ohm_m_s": {"a": {"300 K": [0.1, 0.92, 6.5, 40], "600 K": [0.072, 0.69, 5.9, 36], "900 K": [0.056, 0.55, 5.0, 31]}, "b": {"300 K": [0.098, 0.88, 6.1, 44], "600 K": [0.069, 0.67, 5.7, 37], "900 K": [0.054, 0.54, 4.9, 31]}, "c": {"300 K": [0.1, 0.96, 7.7, 65], "600 K": [0.082, 0.81, 7.4, 60], "900 K": [0.072, 0.71, 6.8, 54]}}, "fermi_level_above_the_conduction_band_bottom_eV": {"300 K": [-0.03, 0.04, 0.15, 0.4], "600 K": [-0.15, -0.03, 0.11, 0.37], "900 K": [-0.31, -0.13, 0.06, 0.33]}, "conductivity_mass_in_electron_masses": {"300 K": [0.28, 0.31, 0.42, 0.57], "600 K": [0.38, 0.39, 0.44, 0.63], "900 K": [0.47, 0.47, 0.5, 0.72]}, "seebeck_mass_in_electron_masses": {"300 K": [0.35, 0.45, 0.81, 1.2], "600 K": [0.66, 0.69, 0.86, 1.1], "900 K": [0.85, 0.86, 0.93, 1.1]}, "highest_power_factor_over_relaxation_time_1e10_W_per_m_K2_s": {"300 K": 7.5, "600 K": 23, "900 K": 40}, "doping_at_that_power_factor_per_cm3": {"300 K": 2e+20, "600 K": 3e+20, "900 K": 4e+20}, "seebeck_coefficient_at_that_power_factor_microvolt_per_K": {"300 K": -83, "600 K": -118, "900 K": -143}, "with_a_coefficient_of_at_least_100_microvolt_per_K": {"highest_power_factor_over_relaxation_time_1e10_W_per_m_K2_s": {"300 K": 7.4}, "doping_at_that_power_factor_per_cm3": {"300 K": 1e+20}, "seebeck_coefficient_at_that_power_factor_microvolt_per_K": {"300 K": -101}}, "gap_of_these_bands_eV": 2.45}, "structure": {"cell": {"a": 6.558, "b": 14.485, "c": 6.253}, "sites": [["K", "8j", 0.2361, 0.1764, 0], ["Na", "4a", 0, 0, 0.25], ["Al", "4b", 0.5, 0, 0.25], ["P", "8j", 0.1989, 0.4079, 0]], "relaxed_in": "r²SCAN+rVV10", "starting_structure": "a calculated one from the Materials Project"}, "ground_state": {"method": "r²SCAN+rVV10", "program": "dft", "energy_above_hull_meV_per_atom": 0, "magnetic_order": "none"}, "notes_on_the_results": {"notes": ["The bands are r²SCAN's, corrected by a fit to HSE06's own levels at 49 k-points. Near the edges the fit misses a point that is left out of it by about 6 meV, on average.", "The bands have a gap of 2.45 eV, against a gap of 2.19 eV in r²SCAN with spin–orbit coupling.", "Within 0.3 eV of their bottom, the conduction bands have minima at Γ (one valley) and at a point near k = (0, 0.99, 0.35) (2 valleys, 0.09 eV higher). Here k is in the reciprocal axes of the conventional cell. Valleys with a barrier of under 15 meV between them count as one.", "The highest power factor is sought among the dopings of 10¹⁷ to 10²¹ per cm³ that give the coefficient the carriers' own sign, and leave the Fermi level within 0.5 eV of the gap. At 300 K its coefficient is under 100 μV/K in size, so the carriers' own conduction of heat would leave a poor thermoelectric."]}, "run_times": {"this_property": ["r²SCAN single point, 2 runs (12 atoms): 6 s (32 k-points) and 9 s (128 k-points) on 4 vCPUs (AMD EPYC).", "r²SCAN single point with band energies, 3 runs (12 atoms, 32 k-points): from 5 s (bands at 7 k-points) to 9 s (bands at 60 k-points) on 4 vCPUs (AMD EPYC), summing to 20 s.", "r²SCAN+SOC single point with band energies, 6 runs (12 atoms, 32 k-points): from 5 s (bands at 2 k-points) to 27 s (bands at 149 k-points) on 16 vCPUs, summing to 77 s.", "Gaussian-process model of a hybrid's correction to the bands, 3 runs: 1 to 2 s each on 4 vCPUs (AMD EPYC), summing to 5 s.", "HSE06+SOC single point with band energies, 2 runs (12 atoms, 16 k-points, light settings): 66 s (bands at 19 k-points) and 89 s (bands at 24 k-points) on 16 vCPUs (AMD EPYC).", "BoltzTraP2, band interpolation and Boltzmann transport (12 atoms, 10 bands, 181 irreducible k-points): 5 s on 4 vCPUs (AMD EPYC).", "BoltzTraP2, band interpolation and search for valleys (12 atoms, 10 bands, 181 irreducible k-points): 3 s on 4 vCPUs (AMD EPYC).", "Together these used 65 vCPU-minutes."]}}